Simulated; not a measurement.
{"material": "amorphous Sc₀.₇Ta₀.₃O₁.₈ on Si", "family": "amorphous insulators on silicon, germanium and other cubic channels", "design": {"channel": "Si", "host": "Sc", "guest": "Ta", "share": 0.3, "nitrogen": 0}, "what": "one periodic stack of amorphous Sc₀.₇Ta₀.₃O₁.₈ and Si(001), with two interfaces", "formula": "Sc28Ta12O88Si88", "method": "A stack is periodic, with two abrupt interfaces on Si(001), and has no native oxide, interlayer, hydrogen or fixed charge. The insulator has just enough extra anions to take the electrons of the faces' cut bonds. The insulator was melted and quenched between the faces by the learned potential PET-MAD, with every mass set to 25 u, under restraints that keep the channel whole, its back bonds free of anions, the anions apart and the film unpolarised. Then r²SCAN relaxed it for up to about eight steps at one k-point, with the channel's inner planes held, and lined up the two sides by the potentials at their atoms. The insulator's edges are medians over 6 cells of the glass alone, which PET-MAD quenched and r²SCAN relaxed. They are from PBE0 with 1/ε∞ of exact exchange, in one snapshot of PET-MAD's zero-point and 300 K vibrations. The channel's edges are HSE06's at r²SCAN's lattice, with the valence edge raised as spin–orbit coupling raises r²SCAN's. The code is our DFT code, but for the channel's lattice and spin–orbit shift and the glass's ε∞, which are VASP's.", "check_against_measurements": {"summary": "This method failed its check, against internal photoemission from one group on 12 channels and photoemission from seven groups on silicon. Between channels, a change in the insulator's conduction edge over the channel's valence edge was 0.68 eV off (root mean square), where 0.5 was allowed and predicting no change gives 0.70. A change of insulator was 0.69 eV off for electrons, against 0.64, and 0.87 for holes, against 0.92. Without silica, both were about twice as far off as predicting no change. Against internal photoemission, the conduction edges of insulators other than silica lay 0.5 eV too low on silicon, on average, and 0.5 eV too high on germanium. Barriers for holes were 0.7 eV too high on average, and Al₂O₃'s and HfO₂'s on silicon 0.9 to 2.3 eV too high. Nine of the alloy channels weren't compared, SiGe among them. The channel's gap, which the barrier for electrons subtracts, is unchecked, as are the density, the permittivity and the bonds.", "properties": {}}, "caveats": ["The potential feels no long-range field, and it sets where the ions near the interface end up, and so the interface's dipole. Melting eight pairs again in r²SCAN moved their mean barriers by up to 0.7 eV, and the standard errors leave that out.", "A stack has a gap if r²SCAN gives it over 0.3 eV at its one k-point. The others are averaged in, and the mean is unsound if they are the majority.", "By our own rule, a cell is partly crystallised if its cations' strongest Bragg peak is over half a perfect crystal's. Glassy ones have 0.15 to 0.4 of it, and some lie between.", "The hybrid's gaps of these glasses can miss those of real films by about 2 eV either way. Silica's is 9.9 eV against a measured 8.9 (Afanas'ev and Stesmans, 2000)."], "against_photoemission": "This very pair wasn't compared. In the check's Sc₂O₃ on Si, the insulator's conduction edge over the channel's valence edge is 0.33 eV below one group's measured value, and the barrier for holes is 0.51 eV above what follows from that group's gap of the insulator. This design may miss by another amount.", "this_stack": {"electron_barrier_ev": 1.45, "hole_barrier_ev": 3.281, "r2scan_gap_at_one_k_point_ev": 1.296}, "mean_of_all_stacks": {"electron_barrier_ev": 1.297, "hole_barrier_ev": 3.435, "percent_with_a_gap": 100.0}, "partly_crystallised": false, "strongest_bragg_peak_of_the_cations": 0.36, "mean_atom_of_the_channel_faces": {"bonds_to_insulator_anions": 2.0, "bonds_to_insulator_cations": 0.0, "bonds_along_the_face": 0.0, "share_with_under_four_bonds": 0.0}, "largest_force_left_ev_angstrom": 0.127, "quench_ps": 14.7, "structure_from_learned_potential": {"lattice_angstrom": [[10.88, 0.0, 0.0], [0.0, 10.88, 0.0], [0.0, 0.0, 29.863]], "sites_fractional": [["Si", 0.0037, 0.0207, 0.4557], ["Si", 0.2232, 0.2203, 0.4582], ["Si", 0.0115, 0.5195, 0.4554], ["Si", 0.2262, 0.7215, 0.4556], ["Si", 0.5091, 0.0229, 0.4569], ["Si", 0.7289, 0.2211, 0.4587], ["Si", 0.5121, 0.5113, 0.455], ["Si", 0.7162, 0.7221, 0.4576], ["Si", 0.1227, 0.3726, 0.4131], ["Si", 0.3696, 0.1256, 0.41], ["Si", 0.1181, 0.8723, 0.4134], ["Si", 0.3719, 0.6209, 0.4098], ["Si", 0.6273, 0.3711, 0.4125], ["Si", 0.8681, 0.1244, 0.4086], ["Si", 0.6168, 0.8738, 0.4132], ["Si", 0.8693, 0.6273, 0.411], ["Si", 0.9974, 0.2512, 0.3652], ["Si", 0.2472, 0.9952, 0.3657], ["Si", 0.9963, 0.7509, 0.3653], ["Si", 0.2473, 0.4947, 0.3651], ["Si", 0.4981, 0.251, 0.3654], ["Si", 0.7457, 0.9939, 0.3651], ["Si", 0.4966, 0.7499, 0.3652], ["Si", 0.7495, 0.4969, 0.3654], ["Si", 0.125, 0.125, 0.3188], ["Si", 0.375, 0.375, 0.3188], ["Si", 0.125, 0.625, 0.3188], ["Si", 0.375, 0.875, 0.3188], ["Si", 0.625, 0.125, 0.3188], ["Si", 0.875, 0.375, 0.3188], ["Si", 0.625, 0.625, 0.3188], ["Si", 0.875, 0.875, 0.3188], ["Si", 0.0, 0.0, 0.2732], ["Si", 0.25, 0.25, 0.2732], ["Si", 0.0, 0.5, 0.2732], ["Si", 0.25, 0.75, 0.2732], ["Si", 0.5, 0.0, 0.2732], ["Si", 0.75, 0.25, 0.2732], ["Si", 0.5, 0.5, 0.2732], ["Si", 0.75, 0.75, 0.2732], ["Si", 0.125, 0.375, 0.2277], ["Si", 0.375, 0.125, 0.2277], ["Si", 0.125, 0.875, 0.2277], ["Si", 0.375, 0.625, 0.2277], ["Si", 0.625, 0.375, 0.2277], ["Si", 0.875, 0.125, 0.2277], ["Si", 0.625, 0.875, 0.2277], ["Si", 0.875, 0.625, 0.2277], ["Si", 0.0, 0.25, 0.1822], ["Si", 0.25, 0.0, 0.1822], ["Si", 0.0, 0.75, 0.1822], ["Si", 0.25, 0.5, 0.1822], ["Si", 0.5, 0.25, 0.1822], ["Si", 0.75, 0.0, 0.1822], ["Si", 0.5, 0.75, 0.1822], ["Si", 0.75, 0.5, 0.1822], ["Si", 0.125, 0.125, 0.1366], ["Si", 0.375, 0.375, 0.1366], ["Si", 0.125, 0.625, 0.1366], ["Si", 0.375, 0.875, 0.1366], ["Si", 0.625, 0.125, 0.1366], ["Si", 0.875, 0.375, 0.1366], ["Si", 0.625, 0.625, 0.1366], ["Si", 0.875, 0.875, 0.1366], ["Si", 0.9986, 0.0008, 0.0915], ["Si", 0.2562, 0.2476, 0.0869], ["Si", 0.0032, 0.4945, 0.0904], ["Si", 0.2504, 0.7547, 0.0913], ["Si", 0.4985, 0.002, 0.0877], ["Si", 0.7506, 0.2549, 0.0896], ["Si", 0.5013, 0.4996, 0.0892], ["Si", 0.7499, 0.7544, 0.092], ["Si", 0.1307, 0.3754, 0.0417], ["Si", 0.3807, 0.1249, 0.0349], ["Si", 0.123, 0.8785, 0.0453], ["Si", 0.3842, 0.6394, 0.0466], ["Si", 0.6305, 0.3802, 0.0402], ["Si", 0.8839, 0.1334, 0.0464], ["Si", 0.6337, 0.8807, 0.0444], ["Si", 0.8765, 0.6276, 0.049], ["Si", 0.0213, 0.232, 0.9953], ["Si", 0.2189, 0.0132, 0.9942], ["Si", 0.0213, 0.7247, 0.0034], ["Si", 0.2422, 0.5319, 0.004], ["Si", 0.5439, 0.234, 0.9898], ["Si", 0.7507, 0.0219, 0.0008], ["Si", 0.5263, 0.7439, 0.9974], ["Si", 0.7359, 0.5385, 0.9997], ["Sc", 0.5576, 0.5094, 0.6872], ["O", 0.1446, 0.8472, 0.831], ["O", 0.613, 0.4736, 0.5581], ["Sc", 0.533, 0.774, 0.7393], ["O", 0.736, 0.4392, 0.6786], ["O", 0.2211, 0.4158, 0.6731], ["O", 0.5203, 0.6742, 0.7998], ["O", 0.6171, 0.1237, 0.4692], ["O", 0.1869, 0.9168, 0.703], ["Ta", 0.1004, 0.3612, 0.621], ["O", 0.6494, 0.1269, 0.9856], ["O", 0.9619, 0.0011, 0.588], ["Ta", 0.8472, 0.6599, 0.9101], ["Sc", 0.4419, 0.4951, 0.8054], ["Ta", 0.8203, 0.5422, 0.7263], ["Sc", 0.6177, 0.2761, 0.7627], ["O", 0.5682, 0.2016, 0.83], ["O", 0.7356, 0.1692, 0.7235], ["O", 0.1303, 0.4241, 0.7612], ["Sc", 0.4055, 0.9342, 0.9094], ["Sc", 0.1095, 0.8258, 0.9059], ["O", 0.2977, 0.0467, 0.8621], ["Ta", 0.6174, 0.1072, 0.5997], ["O", 0.369, 0.8462, 0.7619], ["O", 0.619, 0.4285, 0.8036], ["O", 0.0223, 0.9828, 0.8856], ["O", 0.6131, 0.6155, 0.4752], ["O", 0.8717, 0.5952, 0.7858], ["O", 0.5481, 0.1853, 0.6532], ["O", 0.6259, 0.6335, 0.9843], ["O", 0.4585, 0.4533, 0.6308], ["O", 0.0113, 0.8097, 0.6486], ["O", 0.7489, 0.7749, 0.6014], ["Sc", 0.8381, 0.9481, 0.8922], ["O", 0.3039, 0.1341, 0.6864], ["O", 0.2765, 0.7552, 0.5053], ["O", 0.99, 0.0468, 0.7918], ["O", 0.251, 0.7129, 0.9008], ["O", 0.7586, 0.7627, 0.5082], ["Sc", 0.1056, 0.8935, 0.5967], ["O", 0.1111, 0.1217, 0.4674], ["O", 0.8466, 0.8615, 0.8254], ["O", 0.1244, 0.1263, 0.9834], ["O", 0.279, 0.2473, 0.5072], ["O", 0.2384, 0.9356, 0.9475], ["O", 0.8187, 0.5542, 0.5808], ["O", 0.7656, 0.2293, 0.6036], ["Sc", 0.9268, 0.6578, 0.6177], ["O", 0.1305, 0.6273, 0.9892], ["Ta", 0.3344, 0.0064, 0.7265], ["Sc", 0.9334, 0.2591, 0.8851], ["O", 0.9822, 0.3109, 0.662], ["Sc", 0.157, 0.3802, 0.826], ["O", 0.9444, 0.4758, 0.5002], ["O", 0.5071, 0.3516, 0.7176], ["O", 0.3206, 0.5012, 0.9588], ["O", 0.5005, 0.6894, 0.6695], ["O", 0.4456, 0.8257, 0.8596], ["Ta", 0.2161, 0.5284, 0.7242], ["O", 0.4894, 0.2401, 0.568], ["O", 0.4663, 0.9252, 0.6891], ["O", 0.9678, 0.7604, 0.9525], ["Ta", 0.0876, 0.7806, 0.704], ["Ta", 0.7927, 0.4492, 0.8241], ["O", 0.9855, 0.6876, 0.8732], ["O", 0.2794, 0.5761, 0.8264], ["Sc", 0.5751, 0.8389, 0.6309], ["O", 0.1768, 0.4405, 0.8886], ["O", 0.4893, 0.9845, 0.5908], ["Sc", 0.8497, 0.4024, 0.5482], ["Ta", 0.4571, 0.4156, 0.5615], ["Sc", 0.3591, 0.6364, 0.6259], ["Sc", 0.8023, 0.2702, 0.6696], ["O", 0.4396, 0.9749, 0.501], ["O", 0.8191, 0.9734, 0.9571], ["O", 0.1225, 0.6155, 0.4747], ["O", 0.2413, 0.0679, 0.7792], ["O", 0.7338, 0.784, 0.9057], ["O", 0.9298, 0.9901, 0.5014], ["O", 0.82, 0.5318, 0.9528], ["Sc", 0.3842, 0.1524, 0.8161], ["O", 0.2488, 0.2685, 0.6056], ["O", 0.9406, 0.6064, 0.6877], ["O", 0.2493, 0.7567, 0.5927], ["O", 0.752, 0.3375, 0.8728], ["O", 0.7484, 0.5876, 0.8626], ["O", 0.0949, 0.2083, 0.8501], ["Sc", 0.9876, 0.7414, 0.8059], ["O", 0.074, 0.5262, 0.6014], ["O", 0.7288, 0.031, 0.556], ["O", 0.9606, 0.2765, 0.949], ["O", 0.5566, 0.0429, 0.9007], ["Sc", 0.3151, 0.7622, 0.8177], ["O", 0.501, 0.731, 0.5802], ["Sc", 0.8495, 0.8793, 0.5523], ["O", 0.9538, 0.8294, 0.7433], ["Sc", 0.3875, 0.2843, 0.6664], ["O", 0.6698, 0.9035, 0.7429], ["O", 0.4716, 0.5467, 0.8769], ["O", 0.6817, 0.9944, 0.6437], ["Sc", 0.8871, 0.1377, 0.5559], ["O", 0.4771, 0.8073, 0.9526], ["O", 0.3808, 0.5434, 0.7388], ["Sc", 0.5761, 0.6988, 0.863], ["Ta", 0.3022, 0.5511, 0.8971], ["O", 0.0096, 0.7558, 0.5628], ["O", 0.2104, 0.6618, 0.6769], ["O", 0.7936, 0.2589, 0.5063], ["Sc", 0.838, 0.9527, 0.77], ["O", 0.9964, 0.2967, 0.5722], ["O", 0.476, 0.1073, 0.7537], ["O", 0.6747, 0.6295, 0.725], ["O", 0.8061, 0.3852, 0.7604], ["Sc", 0.1651, 0.6391, 0.5497], ["Sc", 0.3758, 0.8643, 0.5502], ["Sc", 0.3194, 0.1478, 0.5595], ["O", 0.956, 0.4037, 0.8402], ["Sc", 0.6067, 0.0457, 0.7039], ["O", 0.542, 0.2769, 0.9362], ["Sc", 0.6709, 0.654, 0.5577], ["Ta", 0.1208, 0.0409, 0.8315], ["O", 0.2393, 0.989, 0.5653], ["Ta", 0.6309, 0.1909, 0.888], ["O", 0.1286, 0.6718, 0.7561], ["O", 0.4456, 0.4437, 0.4971], ["O", 0.3403, 0.3285, 0.8154], ["O", 0.7938, 0.1204, 0.8799], ["O", 0.3159, 0.5276, 0.5681]]}, "structure_after_r2scan": {"lattice_angstrom": [[10.88, 0.0, 0.0], [0.0, 10.88, 0.0], [0.0, 0.0, 29.863]], "sites_fractional": [["Si", 0.0081, 0.0243, 0.4577], ["Si", 0.2264, 0.2244, 0.4601], ["Si", 0.0223, 0.5225, 0.4528], ["Si", 0.2347, 0.7303, 0.4515], ["Si", 0.5064, 0.0301, 0.4599], ["Si", 0.7309, 0.2238, 0.4596], ["Si", 0.5093, 0.5083, 0.4524], ["Si", 0.7113, 0.7183, 0.4566], ["Si", 0.1261, 0.3713, 0.4124], ["Si", 0.3704, 0.1288, 0.411], ["Si", 0.1203, 0.8795, 0.413], ["Si", 0.3754, 0.6232, 0.4074], ["Si", 0.629, 0.3703, 0.4121], ["Si", 0.8703, 0.1248, 0.4103], ["Si", 0.614, 0.8765, 0.4154], ["Si", 0.8675, 0.6247, 0.4119], ["Si", 0.9976, 0.2503, 0.3651], ["Si", 0.249, 0.999, 0.3653], ["Si", 0.9973, 0.7516, 0.366], ["Si", 0.2484, 0.4953, 0.3642], ["Si", 0.4987, 0.2509, 0.3651], ["Si", 0.7464, 0.9949, 0.3661], ["Si", 0.5, 0.7529, 0.3645], ["Si", 0.7497, 0.4966, 0.3648], ["Si", 0.125, 0.125, 0.3188], ["Si", 0.375, 0.375, 0.3188], ["Si", 0.125, 0.625, 0.3188], ["Si", 0.375, 0.875, 0.3188], ["Si", 0.625, 0.125, 0.3188], ["Si", 0.875, 0.375, 0.3188], ["Si", 0.625, 0.625, 0.3188], ["Si", 0.875, 0.875, 0.3188], ["Si", 0.0, 0.0, 0.2732], ["Si", 0.25, 0.25, 0.2732], ["Si", 0.0, 0.5, 0.2732], ["Si", 0.25, 0.75, 0.2732], ["Si", 0.5, 0.0, 0.2732], ["Si", 0.75, 0.25, 0.2732], ["Si", 0.5, 0.5, 0.2732], ["Si", 0.75, 0.75, 0.2732], ["Si", 0.125, 0.375, 0.2277], ["Si", 0.375, 0.125, 0.2277], ["Si", 0.125, 0.875, 0.2277], ["Si", 0.375, 0.625, 0.2277], ["Si", 0.625, 0.375, 0.2277], ["Si", 0.875, 0.125, 0.2277], ["Si", 0.625, 0.875, 0.2277], ["Si", 0.875, 0.625, 0.2277], ["Si", 0.0, 0.25, 0.1822], ["Si", 0.25, 0.0, 0.1822], ["Si", 0.0, 0.75, 0.1822], ["Si", 0.25, 0.5, 0.1822], ["Si", 0.5, 0.25, 0.1822], ["Si", 0.75, 0.0, 0.1822], ["Si", 0.5, 0.75, 0.1822], ["Si", 0.75, 0.5, 0.1822], ["Si", 0.125, 0.125, 0.1366], ["Si", 0.375, 0.375, 0.1366], ["Si", 0.125, 0.625, 0.1366], ["Si", 0.375, 0.875, 0.1366], ["Si", 0.625, 0.125, 0.1366], ["Si", 0.875, 0.375, 0.1366], ["Si", 0.625, 0.625, 0.1366], ["Si", 0.875, 0.875, 0.1366], ["Si", 0.9985, 0.0006, 0.0918], ["Si", 0.2556, 0.2468, 0.0861], ["Si", 0.005, 0.4926, 0.0903], ["Si", 0.25, 0.7531, 0.0916], ["Si", 0.4983, 0.0013, 0.0883], ["Si", 0.7517, 0.2522, 0.0899], ["Si", 0.5021, 0.4965, 0.0899], ["Si", 0.7513, 0.7528, 0.0929], ["Si", 0.1291, 0.3734, 0.0397], ["Si", 0.3795, 0.1195, 0.0342], ["Si", 0.1201, 0.8754, 0.0459], ["Si", 0.3818, 0.6332, 0.048], ["Si", 0.6286, 0.3739, 0.0407], ["Si", 0.8825, 0.1298, 0.0458], ["Si", 0.6328, 0.8774, 0.0463], ["Si", 0.8755, 0.6244, 0.0499], ["Si", 0.0191, 0.2265, 0.9946], ["Si", 0.2157, 0.0076, 0.9947], ["Si", 0.0178, 0.7221, 0.0038], ["Si", 0.2415, 0.5319, 0.003], ["Si", 0.5448, 0.2254, 0.9901], ["Si", 0.7493, 0.014, 0.0021], ["Si", 0.5254, 0.7373, 0.002], ["Si", 0.7338, 0.5325, 0.0023], ["Sc", 0.5445, 0.4914, 0.6842], ["O", 0.1306, 0.8285, 0.8266], ["O", 0.5671, 0.4758, 0.5615], ["Sc", 0.5237, 0.756, 0.7376], ["O", 0.7258, 0.4199, 0.6771], ["O", 0.2063, 0.3967, 0.6734], ["O", 0.527, 0.6576, 0.7969], ["O", 0.6175, 0.1292, 0.4725], ["O", 0.1798, 0.8919, 0.7032], ["Ta", 0.098, 0.342, 0.6214], ["O", 0.6508, 0.1189, 0.9839], ["O", 0.9498, 0.9838, 0.5892], ["Ta", 0.8503, 0.6376, 0.9105], ["Sc", 0.4398, 0.4838, 0.8033], ["Ta", 0.808, 0.5241, 0.7238], ["Sc", 0.6037, 0.2563, 0.7619], ["O", 0.5635, 0.1814, 0.8297], ["O", 0.7237, 0.1512, 0.7237], ["O", 0.1414, 0.4018, 0.7638], ["Sc", 0.3997, 0.9091, 0.9116], ["Sc", 0.1062, 0.8127, 0.9064], ["O", 0.2932, 0.9941, 0.8562], ["Ta", 0.6085, 0.0955, 0.599], ["O", 0.3695, 0.8398, 0.7641], ["O", 0.6173, 0.4109, 0.802], ["O", 0.0147, 0.9616, 0.8847], ["O", 0.6088, 0.6103, 0.4754], ["O", 0.8628, 0.5736, 0.784], ["O", 0.5387, 0.1672, 0.6535], ["O", 0.6251, 0.6286, 0.9873], ["O", 0.4327, 0.4385, 0.6319], ["O", 0.0022, 0.7876, 0.6464], ["O", 0.7398, 0.7539, 0.5997], ["Sc", 0.833, 0.9257, 0.895], ["O", 0.2921, 0.1187, 0.6854], ["O", 0.279, 0.7517, 0.5029], ["O", 0.9745, 0.0305, 0.7919], ["O", 0.2624, 0.7203, 0.8973], ["O", 0.7516, 0.7562, 0.5075], ["Sc", 0.0953, 0.8761, 0.5955], ["O", 0.1164, 0.1242, 0.4722], ["O", 0.8372, 0.8353, 0.8252], ["O", 0.1229, 0.1214, 0.9831], ["O", 0.2859, 0.2544, 0.5096], ["O", 0.2313, 0.9278, 0.9483], ["O", 0.8036, 0.5348, 0.5732], ["O", 0.7599, 0.205, 0.6066], ["Sc", 0.907, 0.6414, 0.6143], ["O", 0.1306, 0.6291, 0.989], ["Ta", 0.3227, 0.9903, 0.7244], ["Sc", 0.9269, 0.2302, 0.8843], ["O", 0.9772, 0.2884, 0.6606], ["Sc", 0.1574, 0.3469, 0.8275], ["O", 0.999, 0.486, 0.505], ["O", 0.4968, 0.3359, 0.7167], ["O", 0.3171, 0.5082, 0.9564], ["O", 0.4904, 0.6747, 0.6665], ["O", 0.4692, 0.8079, 0.8623], ["Ta", 0.2113, 0.5103, 0.7244], ["O", 0.487, 0.224, 0.5677], ["O", 0.4539, 0.9095, 0.6881], ["O", 0.9642, 0.7502, 0.9517], ["Ta", 0.0764, 0.7568, 0.7019], ["Ta", 0.7942, 0.4244, 0.8212], ["O", 0.9897, 0.668, 0.8738], ["O", 0.2911, 0.5846, 0.8252], ["Sc", 0.5658, 0.8231, 0.6291], ["O", 0.186, 0.4374, 0.8842], ["O", 0.4789, 0.972, 0.5905], ["Sc", 0.8905, 0.3987, 0.5453], ["Ta", 0.4246, 0.3951, 0.5551], ["Sc", 0.3488, 0.6202, 0.6227], ["Sc", 0.7973, 0.2508, 0.6708], ["O", 0.4258, 0.9931, 0.5041], ["O", 0.8163, 0.9555, 0.9595], ["O", 0.1277, 0.6276, 0.4665], ["O", 0.2296, 0.056, 0.7774], ["O", 0.7344, 0.7595, 0.9061], ["O", 0.9307, 0.9874, 0.5024], ["O", 0.8181, 0.5183, 0.9556], ["Sc", 0.3816, 0.1257, 0.8163], ["O", 0.252, 0.2565, 0.6034], ["O", 0.9261, 0.59, 0.6848], ["O", 0.2355, 0.7387, 0.5891], ["O", 0.7501, 0.3134, 0.8699], ["O", 0.7582, 0.561, 0.8625], ["O", 0.0978, 0.1794, 0.8527], ["Sc", 0.9809, 0.7178, 0.8054], ["O", 0.0486, 0.4994, 0.5989], ["O", 0.7193, 0.0183, 0.5548], ["O", 0.9574, 0.264, 0.947], ["O", 0.5309, 0.0398, 0.9024], ["Sc", 0.3212, 0.7717, 0.823], ["O", 0.4884, 0.7228, 0.5781], ["Sc", 0.8391, 0.8684, 0.5516], ["O", 0.9469, 0.8096, 0.7427], ["Sc", 0.381, 0.2677, 0.6637], ["O", 0.661, 0.8839, 0.7411], ["O", 0.4753, 0.5315, 0.8751], ["O", 0.6709, 0.9762, 0.6428], ["Sc", 0.8798, 0.1244, 0.5571], ["O", 0.471, 0.8025, 0.9586], ["O", 0.377, 0.532, 0.737], ["Sc", 0.5904, 0.6777, 0.8581], ["Ta", 0.3079, 0.5513, 0.8937], ["O", 0.9968, 0.7402, 0.5607], ["O", 0.2025, 0.6414, 0.6751], ["O", 0.8032, 0.2658, 0.5063], ["Sc", 0.8273, 0.9275, 0.77], ["O", 0.0022, 0.2672, 0.5717], ["O", 0.4664, 0.0907, 0.7533], ["O", 0.6636, 0.6117, 0.7223], ["O", 0.8052, 0.3647, 0.7576], ["Sc", 0.1476, 0.6256, 0.5431], ["Sc", 0.3665, 0.8524, 0.5501], ["Sc", 0.3229, 0.1248, 0.5558], ["O", 0.9558, 0.3729, 0.8384], ["Sc", 0.5973, 0.0273, 0.703], ["O", 0.5427, 0.2721, 0.9369], ["Sc", 0.6561, 0.6373, 0.5535], ["Ta", 0.1118, 0.0154, 0.8277], ["O", 0.23, 0.9753, 0.5667], ["Ta", 0.6225, 0.1768, 0.8888], ["O", 0.1118, 0.6438, 0.753], ["O", 0.437, 0.4357, 0.4921], ["O", 0.3417, 0.3061, 0.8164], ["O", 0.7809, 0.0956, 0.8828], ["O", 0.2918, 0.5103, 0.5648]]}, "definitions": "The barrier for holes is the channel's valence edge less the insulator's, and that for electrons is the insulator's conduction edge less the channel's. By our own rule, the glass's valence edge passes over one filled level for every 20 anions, which in oxides usually puts it 0.2 to 0.7 eV under the highest, and with nitrogen can put it further. Its conduction edge passes over up to as many empty levels that are spread over fewer than ten atoms.", "run_times": ["r²SCAN and HSE06 on the channel's crystal in our DFT code (8 atoms): 26 s on 16 vCPUs (Intel Xeon).", "melt, quench and vibrations of the glass with PET-MAD, 6 runs (101 atoms): 3,150 to 4,320 s each on 4 vCPUs (AMD EPYC).", "r²SCAN relaxation of the glass in our DFT code, 6 runs (101 atoms): 267 to 1,305 s each on 16 vCPUs (AMD EPYC, Intel Xeon).", "levels of the glass in our DFT code, once with HSE06 and twice with dielectric-dependent PBE0, 6 runs (101 atoms): 251 to 356 s each on 16 vCPUs (AMD EPYC).", "melt and quench of the insulator on the channel with PET-MAD, 10 runs (216 atoms): 497 to 1,253 s each on 16 vCPUs (AMD EPYC, Intel Xeon).", "r²SCAN relaxation of the stack in our DFT code, 10 runs (216 atoms): 117 to 337 s each on 16 vCPUs (AMD EPYC, Intel Xeon)."]}